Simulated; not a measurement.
{"formula": "Zr2N2Te", "space_group": "Immm", "property": "relaxed structure and formation energy", "method": {"name": "r²SCAN", "program": "dft", "known_error": "On compounds other than oxides and halides in our tests, it missed measured formation enthalpies by 0.06 eV per atom and volumes by 1.6% on average. Its competing phases and elements may have used any of our builds. Put on one zero, their energies agreed within 0.13 meV per atom in nine of ten, but about one magnetic run in fifty ended in another state."}, "notes": ["A learned potential took the relaxation's first steps, and DFT finished it. No distortion of lower symmetry was looked for, except any that an order of spins or orbitals brings, so the crystal may be unstable against one.", "The values with spin–orbit coupling rest on a further run, with no atom moved. All the others leave it out.", "The hull is built from a list of measured and predicted phases of these elements, in the same method. Most of those were relaxed by a learned potential and then loosely by DFT, which in a few left the potential's cell as it was.", "In our tests the cohesive energies of 22 transition metals missed by 0.4 eV per atom on average, and a compound carries its elements' errors in proportion.", "The formation energy is relative to ω-Zr (lower in r²SCAN than its usual form), N₂ molecules and trigonal Te."], "caution": "Some of these results are doubtful; see the notes after them.", "values": {"formation_energy_eV_per_atom": -1.634, "energy_above_hull_meV_per_atom": 18, "cohesive_energy_eV_per_atom": 6.28, "band_gap_eV": 0.69, "gap_is_direct": false, "least_direct_gap_eV": 0.87, "density_g_per_cm3": 5.71, "volume_Å3_per_atom": 19.66, "magnetic_order": "none", "formation_energy_with_spin_orbit_eV_per_atom": -1.632, "band_gap_with_spin_orbit_eV": 0.69, "least_direct_gap_with_spin_orbit_eV": 0.8, "dimensions_of_bonding": 3, "is_polar": false, "nearest_neighbours_Å": {"Zr–N": 2.15, "Zr–Te": 2.99}, "neighbours": {"Zr": "4 N (2 at 2.15 and 2 at 2.16 Å) and 2 Te at 2.99 Å", "N": "4 Zr (2 at 2.15 and 2 at 2.16 Å)", "Te": "4 Zr at 2.99 Å"}, "shortest_distances_of_other_pairs_Å": {"Zr–Zr": 3.26}, "lowest_mixture_of_other_formulas": [{"formula": "Zr4N5", "space_group": "C2/m", "share_of_atoms": 0.72, "formation_energy_eV_per_atom": -1.844, "structure_is_from": "OQMD"}, {"formula": "ZrTe2", "space_group": "P-3m1", "share_of_atoms": 0.2, "formation_energy_eV_per_atom": -1.065, "structure_is_from": "the Materials Project"}, {"formula": "ZrTe5", "space_group": "Cmcm", "share_of_atoms": 0.08, "formation_energy_eV_per_atom": -0.583, "structure_is_from": "the Materials Project"}], "energy_above_that_mixture_meV_per_atom": -47}, "structure": {"cell": {"a": 3.742, "b": 4.121, "c": 12.75}, "sites": [["Zr", "4i", 0, 0, 0.1831], ["N", "4j", 0.5, 0, 0.2679], ["Te", "2b", 0, 0.5, 0.5]], "relaxed_in": "r²SCAN", "before_relaxation": {"source": "a calculated one from the Alexandria database", "space_group": "Immm", "cell": {"a": 3.761, "b": 4.173, "c": 12.792}, "sites": [["Zr", "4i", 0, 0, 0.1834], ["N", "4j", 0.5, 0, 0.269], ["Te", "2b", 0, 0.5, 0.5]]}}, "notes_on_the_results": {"notes": ["With a gap as narrow as this crystal's, r²SCAN can put the wrong valley lowest, as it does in Ge.", "Through its 4 N and 2 Te, Zr shares edges with 7 Zr, and corners with 4 Zr (Zr–N/Te–Zr 146 to 180°).", "The crystal lies 18 meV per atom above another structure of this formula, one built by analogy with a form of Zr₂N₂Se, in space group P6_3/mmc. That structure has a formation energy of −1.652 eV per atom and 16.8 Å³ per atom, and is listed with 10 atoms in its primitive cell. On its own mesh of k-points, that structure's gap is zero in r²SCAN.", "No moments survive from a start with parallel spins.", "The band gap is indirect, from a point near k = (0.45, 0, 0.06) to Γ. The least direct gap lies at Γ. Here k is in the reciprocal axes of the conventional cell.", "Without spin–orbit coupling, a narrow gap in r²SCAN of a compound of Sb, Te, Hg or Tl can be too wide as well as too narrow."]}, "run_times": {"relaxation_and_ground_state": ["The learned potential PET-MAD, first guess at the structure, which DFT may not use (5 atoms): 19 s on 4 vCPUs (AMD EPYC).", "r²SCAN single point, 4 runs (5 atoms): from 6 s (144 k-points) to 12 s (120 k-points, spin-polarised) on 4 vCPUs (Intel Xeon), summing to 37 s.", "r²SCAN relaxation (5 atoms, 240 k-points, 5 steps): 16 s on 4 vCPUs (Intel Xeon).", "r²SCAN single point with band energies, 3 runs (5 atoms, 240 k-points): from 7 s (bands at 21 k-points) to 10 s (bands at 221 k-points) on 4 vCPUs (Intel Xeon), summing to 26 s.", "r²SCAN+SOC single point with band energies (5 atoms, 144 k-points, bands at 10 k-points): 12 s on 4 vCPUs (Intel Xeon).", "Together these used 7.3 vCPU-minutes."]}}